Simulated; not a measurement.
{"formula": "Y3Rh2Cu", "space_group": "P-3m1", "property": "Bader charges", "method": {"name": "r²SCAN, with Bader's analysis of the density", "program": "our DFT code", "known_error": "In our tests on over 100 crystals, our DFT code's and VASP's mean charges of an element differed by 0.01 e in the median, and by about 0.3 e at most, in perchlorates, where our DFT code's match a calculation with all the electrons."}, "notes": ["Sites are numbered by element in the order of the structure's list, and are given only where an element's atoms differ by 0.05 e or more.", "A Bader charge is not an oxidation state: in a salt it's usually smaller, and in an alloy it also counts how the atoms share the space.", "Our own script averages the atoms' charges, and gives any maximum of the density on a bond between two like atoms of a non-metal or metalloid to those atoms.", "Electrons between the atoms, as in an electride, count as an atom's unless the density has a maximum there."], "structure": {"cell": {"a": 4.847, "c": 11.913}, "sites": [["Y", "2c", 0, 0, 0.2476], ["Y", "2d", "1/3", "2/3", 0.0817], ["Y", "2d", "1/3", "2/3", 0.5835], ["Rh", "1a", 0, 0, 0], ["Rh", "1b", 0, 0, 0.5], ["Rh", "2d", "1/3", "2/3", 0.833], ["Cu", "2d", "1/3", "2/3", 0.3313]], "relaxed_in": "r²SCAN", "starting_structure": "a calculated one from the Alexandria database"}, "values": {"mean_charges_e": {"Y": 1.58, "Rh": -1.83, "Cu": -1.1}, "charges_of_unlike_sites_e": {"Rh1": -1.67, "Rh2": -1.97, "Rh3": -1.83}, "mean_basin_volumes_Å3": {"Y": 15.2, "Rh": 27.1, "Cu": 21.4}}, "ground_state": {"method": "r²SCAN", "program": "our DFT code", "energy_above_hull_meV_per_atom": 17, "magnetic_order": "none"}, "run_times": {"this_property": ["Our DFT code, r²SCAN single point with Bader charges (12 atoms, 450 k-points): 42 s on 4 vCPUs (AMD EPYC)."]}}